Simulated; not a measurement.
{"formula": "Rb2K2OI2", "space_group": "I4/mmm", "property": "point defect", "of": {"defect": "Ho on K's site"}, "method": {"name": "r²SCAN+rVV10 supercell at one k-point, searched from several starting structures in PBEsol, relaxed in VASP, given its energies by single points in our DFT code, corrected for its size, and set against HSE06's band edges, with the 4f electrons of Ho held in the core, as many as Ho³⁺ has", "program": "VASP 6.6.1 for the supercells' structures, with our DFT code for their energies, our DFT code for the band edges and the permittivity, and pydefect 0.10.1 for the correction", "known_error": "This sort of defect wasn't checked systematically, but donors' levels deeper than 0.1 eV were 0.4 eV from measured ones on average, and anion vacancies' 0.6 eV; any level at which the 4f shell of Ho gains or loses an electron is missing, and so is any charge that needs one; formation energies were 0.5 eV off for Schottky and Frenkel pairs, nearly all in halides, and a like calculation of neutral oxygen vacancies was 0.8 eV off. All those tests but the oxygen vacancies' had VASP's energies for the supercells, and not our DFT code's. The cells weren't relaxed again in our DFT code, which would usually change the energies only slightly. A capture's relaxation and emission peak are more sensitive to that."}, "notes": ["Charges from +2 to 0 were calculated, in a supercell of 56 atoms whose images lie 10.6 Å apart. There, at one mean-value k-point, away from Γ, VASP relaxed eight defect structures with PBEsol, and then, with r²SCAN+rVV10, the best at each charge that the defect held. A relaxation stops, often at its first step in the second functional, once it is predicted to gain under 4 meV more in the first or 8 meV in the second, and that gain is counted. One that runs out of steps may have up to 50 meV left. The size correction (after Kumagai and Oba) uses a static permittivity of 5.6 to 6.0 by axis.", "I₂ and O₂ are taken as no richer than at 1000 K and 1 bar, and all else is at 0 K.", "The remaining notes are on the crystal's structure and ground state.", "The gap in r²SCAN+rVV10 is typically 20 to 30% too narrow, by our tests."], "caution": "Some of these results are doubtful; see the notes after them.", "values": {"host_band_gap_eV": 2.44, "stable_charges": [2, 1, 0], "further_charges_may_be_stable": true, "transition_levels": [{"charges": "+2/+1", "above_valence_band_eV": 1.5, "below_conduction_band_eV": 0.94}, {"charges": "+1/0", "above_valence_band_eV": 2.29, "below_conduction_band_eV": 0.15}], "formation_energy_with_fermi_level_at_valence_band_top_eV": {"+2": 1.24, "+1": 2.74, "0": 5.03}, "formation_energy_with_fermi_level_in_mid_gap_eV": 3.68, "growth_for_these_energies": {"favours_the_defect": "most", "chemical_potentials_from_elements_at_0_K_eV": {"Ho": -4.76, "K": 0.0}, "in_equilibrium_with": ["elemental K", "solid RbI from the Materials Project", "solid KHoO₂ from the Materials Project"]}, "unpaired_electrons_outside_4f_shells": {"+2": 0, "+1": 1, "0": 0}, "capture_of_a_carrier": {"charge_before": 1, "captures": "hole", "zero_phonon_line_eV": 1.5, "relaxation_energy_eV": 0.68, "mean_phonon_energy_meV": 26, "huang_rhys_factor": 26.2, "classical_barrier_to_nonradiative_capture_eV": 0.25, "emission_peak_if_radiative_eV": 0.82, "emission_width_at_300_K_eV": 0.46}}, "structure": {"cell": {"a": 5.289, "c": 17.948}, "sites": [["Rb", "4e", 0, 0, 0.1495], ["K", "4c", 0, 0.5, 0], ["O", "2a", 0, 0, 0], ["I", "4e", 0, 0, 0.3583]], "relaxed_in": "r²SCAN+rVV10", "starting_structure": "a calculated one, made by putting other elements into a structure from the Materials Project or the Crystallography Open Database and relaxing it with the learned potential PET-OMat"}, "ground_state": {"method": "r²SCAN+rVV10", "program": "our DFT code", "energy_above_hull_meV_per_atom": 0, "magnetic_order": "none"}, "notes_on_the_results": {"notes": ["Aligned by the mean electrostatic potential, HSE06's valence-band top lies 0.67 eV below r²SCAN+rVV10's, and its conduction-band bottom 0.19 eV above r²SCAN+rVV10's, whose gap is 1.58 eV with the supercell's settings. These values leave out spin–orbit coupling, which hardly changes the ground state's gap. Unless it is said below, a deep level stays put while those edges move, so its depth changes by that edge's shift.", "The formation energies and levels are from single points in our DFT code with r²SCAN+rVV10, at the same k-point, on the structures that VASP relaxed: the perfect cell's and the defect's at charges of +2, +1 and 0. The elements' energies are our DFT code's too, as the chemical potentials are. The structures, the spins, the orbitals that decide which states count and the relaxation that follows a capture are VASP's. So are r²SCAN's own gap and band edges above, and the energy by which the perfect crystal traps a carrier, which therefore compares only roughly with the energies here. Our DFT code holds the 4f electrons of Ho in the core too, with an f projector that was set by agreement with VASP.", "At a charge of +2, it has 2 O at 2.11 Å and 4 I at 3.34 Å, where K had 2 O at 2.64 Å and 4 I at 3.67 Å. At a charge of +1, with one unpaired electron and 67% of the atoms' spin on one Ho, it has 2 O at 2.13 Å and 4 I at 3.55 Å, where K had 2 O at 2.64 Å and 4 I at 3.67 Å. At a charge of 0, it has 2 O at 2.12 Å, where K had 2 O at 2.64 Å and 4 I at 3.67 Å (of which 4 I are now 3.94 to 3.99 Å away).", "At a charge of +1 the defect can capture a hole from the valence-band top, which frees 1.50 eV. The atoms then move, by 6.3 amu^½ Å in mass-weighted distance, and give 0.68 eV to phonons, so the emission peaks at 0.82 eV. Of that relaxation, 0.21 eV is the correction for the cell's size, mostly for the ions' polarisation beyond it. The motion and its forces are only those within the cell. By the forces that set off that motion, the phonons' mean energy is 26 meV, and so the Huang–Rhys factor is 26. That makes the band 0.31 eV wide at half its height in the cold, and 0.46 eV at 300 K. The two states' parabolas cross 0.25 eV up, which is the classical barrier to capture without light. Any error in HSE06's gap passes into these energies. Stiff modes rule the phonons' mean energy, so the Huang–Rhys factor is a lower bound. This isn't the light of a transition within Ho's own d or f shells, which wasn't calculated. The hole is taken from its band's edge, though by this method it first traps itself in this crystal, by 0.33 eV, which would lower the zero-phonon line by as much. In our tests in GaN, this method's emission peaks were 0.15 to 0.9 eV too low.", "The 4f electrons of Ho are held in the core, so any band edge, level or trapping that they would bring is left out. No run was made at a negative charge, since the search stops where PBEsol shows no level of the defect's own for more electrons, so such a state isn't ruled out.", "Only the nearest neighbours are listed, so longer bonds may be left out. HSE06 often makes so wide a gap too narrow, by a few tenths of an eV or, in the widest, by over 2 eV, so levels may lie further from one edge or both than is given, and one just inside the true gap may be missed. The edges' error also passes into the formation energies of charged states, and of those with a shallow or localised carrier."]}, "run_times": {"this_property": ["Our DFT code, r²SCAN single point, 2 runs (7 atoms): 6 s (147 k-points) and 7 s (36 k-points) on 4 vCPUs.", "Our DFT code, r²SCAN single point with band energies, 3 runs (7 atoms): from 5 s (36 k-points, bands at 4 k-points) to 11 s (72 k-points, bands at 4 k-points) on 4 vCPUs, summing to 27 s.", "Our DFT code, HSE06 single point (7 atoms, 75 k-points): 34 s on 16 vCPUs (Intel Xeon).", "Our DFT code, r²SCAN DFPT Γ-point phonons, permittivity and Born charges with their ground state (7 atoms, 75 k-points, further k-points of its own for the field's response): 29 s on 16 vCPUs (Intel Xeon).", "pydefect, finite-size charge corrections, 9 runs: 1 to 3 s each on 4 vCPUs (AMD EPYC), summing to 23 s.", "Our DFT code, r²SCAN+rVV10 single point, 3 runs (56 atoms, 1 k-point): from 70 s to 91 s (spin-polarised, charged cell) on 16 vCPUs (Intel Xeon), summing to 4.1 min.", "Our DFT code, r²SCAN+rVV10 single point (56 atoms, 1 k-point): 58 s on 4 vCPUs (Intel Xeon).", "Our DFT code, r²SCAN+rVV10 single point with band energies (7 atoms, 72 k-points, bands at 4 k-points): 11 s on 4 vCPUs (Intel Xeon).", "Its runs, timed or not, include those on the perfect crystal, and any on an element, but not those behind its hull of competing phases."]}}